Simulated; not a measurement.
{"formula": "SrPd2Sb2", "space_group": "P4/nmm", "property": "dilute substitutional solute", "of": {"solute": "Mg"}, "method": {"name": "r²SCAN supercell, relaxed in a fixed cell and corrected for its strain", "program": "dft", "known_error": "In pure non-magnetic metals, plain r²SCAN missed 22 measured heats of solution by 0.13 eV on average and up to 0.5, 32 changes of volume by 0.6 Å³ and up to 3.8, with transition metals' the worst, and 18 bindings with a vacancy by 0.07 eV and up to 0.2, and all three heats at saturation were 0.3 to 0.7 eV too high; no compound was checked."}, "notes": ["One atom of Mg took the place of one of Sb or Pd or Sr in a supercell of 50 atoms that repeats every 10.4 Å, and the atoms were relaxed in the fixed cell. Each of five unlike sites was calculated.", "An element's sites are numbered in the order in which the structure lists them.", "The values leave out spin–orbit coupling."], "structure": {"origin_choice": 2, "cell": {"a": 4.667, "c": 10.771}, "sites": [["Sr", "2c", 0.25, 0.25, 0.2407], ["Pd", "2a", 0.75, 0.25, 0], ["Pd", "2c", 0.25, 0.25, 0.6279], ["Sb", "2b", 0.75, 0.25, 0.5], ["Sb", "2c", 0.25, 0.25, 0.8735]], "relaxed_in": "r²SCAN", "starting_structure": "a calculated one from the Materials Project"}, "values": {"replaces": "Sb", "site": ["Sb", "2b", 0.75, 0.25, 0.5], "heat_of_solution_from_its_element_eV": -0.96, "chemical_potential_of_the_replaced_atom_for_that_heat_from_its_element_eV": -0.63, "heat_of_solution_at_saturation_eV": 0.03, "change_of_volume_Å3_per_solute_atom": -6.4}, "ground_state": {"method": "r²SCAN", "program": "dft", "energy_above_hull_meV_per_atom": 0, "magnetic_order": "none"}, "notes_on_the_results": {"notes": ["Its heat of solution on Sb1 is −0.96 eV, counted from hcp Mg (space group P6_3/mmc), so dissolving it gives off heat. That is for the growth of the host that favours the solute most, with a chemical potential, counted from the element at 0 K, of −0.63 eV for Sb, in equilibrium with solid SrPd₃Sb₂ from Alexandria and solid Sr₃Pd₄Sb₄ from Alexandria. The heat would be −0.64 eV on Pd1, −0.03 eV on Pd2, 0.06 eV on Sr and 0.40 eV on Sb2, in the growth that favours each. So those differences needn't be site preferences. The Mg prefers the site of Sb1 to that of Pd1 by 0.68 eV where the host is grown poorest in Sb, the site of Pd1 to that of Sb1 by 0.22 eV where it is poorest in Pd, and the site of Sb1 to that of Pd1 by 0.41 eV where it is poorest in Sr. At saturation the heat on Sb1 is 0.03 eV, with chemical potentials, counted from the elements at 0 K, of −0.90 eV for Mg and −0.55 eV for Sb, in equilibrium with solid MgPdSb from the Materials Project, solid Mg₂Pd₅Sb from Alexandria and solid Sr₃Pd₄Sb₄ from Alexandria. That heat depends on how stable solid Mg₂Pd₅Sb and solid Sr₃Pd₄Sb₄ really are, for which only a predicted structure was used. With little or no cost even then, it may dissolve far beyond the dilute limit, or form a compound that isn't listed.", "With the Mg on Sb1, relaxing moves the nearest atoms: 4 Pd by 0.02 Å outwards. The Mg stays on the site, and as nearest neighbours has 4 Pd at 2.73 Å and 4 Sb at 3.17 Å. By the cell's stress and the host's bulk modulus, each atom of Mg would shrink the crystal by 6.4 Å³, or 27% of a mean atom's volume. This state has no moments, and no run started with one on the solute.", "On Pd1 the Mg would change the volume by +8.0 Å³, and has 4 Sb at 2.83 Å and 4 Pd at 3.21 to 3.25 Å. On Pd2 it would change the volume by +11.3 Å³, and has 5 Sb at 2.75 to 2.84 Å. On Sr it would change the volume by −1.8 Å³, ends 0.98 Å off the site, and has 4 Pd at 2.77 Å and 4 Sb at 3.12 to 3.31 Å. On Sb2 it would change the volume by +1.7 Å³, and has 5 Pd at 2.82 Å.", "No site between the atoms was calculated. Each cell was relaxed again after the Mg had been pushed 0.3 Å off its place, so that no symmetry could hold it. That gained no more than 0.02 eV. A lower form may still have been missed. Zero-point motion and the entropy of vibrations are left out."]}, "run_times": {"this_property": ["Choice of a supercell: 3 s on 16 vCPUs (AMD EPYC).", "r²SCAN single point, 3 runs (10 atoms, 720 k-points): 96 s to 1.8 min each on 4 vCPUs (AMD EPYC), summing to 5.2 min.", "r²SCAN single point, 15 runs (50 atoms): from 88 s (18 k-points, spin-polarised) to 6.5 min (144 k-points) on 16 vCPUs, summing to 62 min.", "r²SCAN relaxation in a fixed cell, 15 runs (50 atoms, 18 k-points): from 58 s (4 steps) to 1.9 min (8 steps) on 16 vCPUs, summing to 20 min.", "Together these used 22 vCPU-hours.", "Its runs, timed or not, include those on the perfect crystal, but not any shared ones behind its elements' energies and its competing phases."]}}